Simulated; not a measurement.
{"material": "amorphous Ta₁₆Zr₁₅La₅Te₆₄ oxide", "family": "optical oxide films and glasses", "design": {"base": "Te", "second": "Zr", "second_percent": 15, "third": "Ta", "third_percent": 16, "fourth": "La", "fourth_percent": 5}, "nominal_atomic_percent": {"La": 1.64, "O": 67.27, "Ta": 5.24, "Te": 20.95, "Zr": 4.91}, "method": "One cell of this glass, which learned potentials quenched from the melt and DFT then relaxed. One cell's values scatter about the glass's. Springs kept the hot anions from pairing. So fast a quench leaves more disorder than a real glass has, and the composition may really crystallise or unmix. VASP then calculated the cells in r²SCAN+rVV10 at one k-point, without spin. A learned potential proposes how the ions follow a strain or a field, and directions in which it slides are pinned. That can leave one cell's modulus a fifth too high. The moduli are Voigt's averages, an upper bound. Neighbours are counted within 1.32 times the cation's usual distance to its three nearest anions, and their means are over the cations. The mean bond length averages each kind of bond's median. The formation energy is from the elements' crystals and molecules, with no correction. The electrons' responses are plain r²SCAN's. The spectrum is of independent electrons on a finer mesh, with the empty bands raised by HSE06's shift. Tauc's line is fitted where α is 30,000 to 200,000 per cm, and no gap is given where it ends well below the cells' lowest transitions. The index is at 633 nm, from ε∞ in a finite field, with that spectrum's dispersion.", "check_against_measurements": {"summary": "Against measurements on dense films and bulk glasses of oxides and oxynitrides, this method's mean error, and its root-mean-square error in a change, were: density 1% low and 5% (45 cases); Young's modulus 18% low and 21% (29 cases); index 1% high and 3% (34 cases); dielectric constant κ 3% low and 37% (76 cases); Tauc gap 13% low and 23% (31 cases, and 1 with no value). Over amorphous materials of all sorts, they were 1% high and 2% for 50 bond lengths, and 1% high and 13% for 53 coordination numbers. No formation energy or thermal conductivity was compared.", "properties": {"density": {"bar": "met", "least_change_taken_as_resolved": "12%"}, "Young's modulus": {"bar": "missed, with an error in a change of 21% (23% among films), against a bar of 11% and 64% for predicting no change", "least_change_taken_as_resolved": "26%"}, "refractive index": {"bar": "missed, with an error in a change of 4.1% among films, against a bar of 3.5% and 19% for predicting no change", "least_change_taken_as_resolved": "7%"}, "dielectric constant κ": {"bar": "missed, with an error in a change of 37% (45% among films), against a bar of 15% and 90% for predicting no change", "least_change_taken_as_resolved": "57%"}, "Tauc gap": {"bar": "missed, with an error in a change of 23%, against a bar of 9% and 39% for predicting no change", "least_change_taken_as_resolved": "26%"}, "mean bond length": {"bar": "missed, with an error in a change of 2.7% among films, against a bar of 2% and 22% for predicting no change", "least_change_taken_as_resolved": "4%"}, "mean coordination number": {"bar": "missed, with an error in a change of 13% (15% among films), against a bar of 10% and 69% for predicting no change", "least_change_taken_as_resolved": "17%"}}}, "atoms_in_the_cell": {"La": 1, "O": 66, "Ta": 5, "Te": 21, "Zr": 5}, "density_g_per_cm3": 5.655, "youngs_modulus_gpa": 54.379, "mean_coordination": 4.594, "mean_bond_length_angstrom": 2.009, "formation_energy_ev_per_atom": -1.905, "bulk_modulus_gpa": 35.257, "shear_modulus_gpa": 21.875, "failures": [], "structure_from_the_learned_potential": {"cubic_cell_side_angstrom": 11.462, "positions_angstrom": {"La": [[10.96, 9.526, 8.153]], "O": [[7.054, 1.213, 5.59], [9.607, 9.938, 10.443], [0.785, 1.646, 1.607], [9.175, 1.481, 3.571], [9.789, 1.82, 11.25], [9.189, 4.568, 3.862], [5.363, 4.978, 5.496], [0.47, 2.703, 10.491], [10.469, 8.024, 5.967], [4.253, 3.353, 3.032], [1.053, 10.064, 6.382], [7.888, 0.219, 7.995], [1.047, 5.102, 9.28], [6.713, 1.758, 0.662], [0.355, 2.677, 7.832], [3.954, 1.572, 0.088], [10.965, 0.359, 9.005], [5.523, 0.5, 9.54], [5.674, 3.473, 9.805], [9.311, 10.939, 1.612], [1.43, 10.445, 1.518], [9.851, 7.684, 3.225], [10.956, 10.003, 3.723], [4.416, 2.349, 5.461], [7.332, 7.112, 5.5], [3.105, 1.736, 8.638], [2.115, 9.47, 3.925], [8.9, 3.006, 5.831], [7.819, 10.158, 3.781], [2.993, 8.113, 0.784], [5.91, 1.154, 3.426], [7.122, 6.359, 10.239], [1.326, 4.495, 0.638], [5.376, 10.113, 4.625], [5.382, 0.148, 6.936], [5.035, 8.154, 9.739], [4.318, 8.24, 3.145], [3.559, 6.461, 7.641], [3.205, 10.32, 8.776], [7.537, 9.012, 0.638], [5.785, 6.756, 1.037], [6.363, 6.555, 7.78], [9.84, 7.205, 8.656], [1.077, 7.187, 2.615], [8.108, 6.048, 1.974], [8.566, 9.149, 7.518], [3.421, 5.665, 2.176], [1.086, 7.667, 8.376], [0.936, 9.536, 10.315], [5.571, 3.977, 1.063], [7.82, 2.006, 9.603], [3.192, 5.804, 10.904], [9.808, 5.294, 6.733], [1.843, 7.502, 5.629], [10.119, 4.517, 10.85], [9.418, 11.048, 5.661], [0.702, 6.998, 11.319], [1.765, 0.541, 10.559], [11.263, 5.816, 4.348], [3.341, 0.512, 2.586], [5.366, 10.294, 1.901], [1.864, 2.485, 4.158], [9.49, 7.072, 11.436], [3.172, 0.038, 5.329], [2.431, 3.505, 6.607], [3.693, 10.246, 11.239]], "Ta": [[2.004, 6.556, 1.14], [7.718, 7.134, 0.42], [3.634, 0.465, 10.082], [5.067, 0.541, 5.12], [9.406, 10.989, 3.574]], "Te": [[5.276, 5.414, 2.295], [10.007, 5.937, 2.63], [1.719, 6.345, 7.202], [10.465, 4.234, 5.357], [0.434, 11.016, 11.422], [1.896, 1.787, 7.163], [10.913, 3.204, 0.617], [7.753, 2.504, 4.384], [3.336, 3.717, 4.711], [2.282, 4.205, 10.409], [6.076, 9.059, 3.154], [10.418, 2.114, 9.217], [2.746, 9.616, 5.747], [1.537, 0.823, 3.132], [8.297, 10.71, 11.458], [6.412, 1.529, 8.23], [5.51, 6.742, 6.026], [7.767, 10.522, 6.456], [2.98, 8.864, 10.004], [7.111, 3.242, 10.972], [5.317, 6.315, 9.458]], "Zr": [[10.849, 6.259, 10.078], [4.997, 1.917, 1.776], [8.953, 7.171, 6.837], [0.226, 8.147, 4.29], [3.348, 9.694, 2.016]]}}, "structure_relaxed_by_dft": {"cubic_cell_side_angstrom": 11.541, "positions_angstrom": {"La": [[11.118, 9.646, 8.209]], "O": [[7.146, 1.151, 5.565], [9.634, 9.921, 10.572], [0.851, 1.713, 1.58], [9.217, 1.434, 3.543], [9.939, 1.826, 11.36], [9.271, 4.545, 3.871], [5.436, 5.082, 5.441], [0.483, 2.763, 10.568], [10.646, 8.08, 6.007], [4.365, 3.436, 3.103], [1.067, 10.279, 6.415], [7.968, 0.196, 8.049], [0.933, 5.247, 9.356], [6.768, 1.736, 0.767], [0.412, 2.623, 7.972], [4.036, 1.537, 0.085], [11.018, 0.357, 9.138], [5.569, 0.492, 9.598], [5.8, 3.394, 9.889], [9.388, 10.94, 1.616], [1.433, 10.528, 1.497], [9.85, 7.698, 3.313], [10.989, 10.052, 3.716], [4.462, 2.401, 5.514], [7.424, 7.162, 5.706], [3.158, 1.759, 8.71], [2.065, 9.635, 3.926], [9.045, 2.936, 5.83], [7.816, 10.187, 3.729], [2.98, 8.192, 0.817], [5.87, 1.147, 3.463], [7.194, 6.474, 10.286], [1.315, 4.55, 0.588], [5.434, 10.2, 4.741], [5.442, 0.239, 7.006], [5.048, 8.172, 9.702], [4.254, 8.366, 3.213], [3.57, 6.425, 7.541], [3.277, 10.392, 8.849], [7.527, 9.035, 0.748], [5.749, 6.67, 0.913], [6.337, 6.398, 7.883], [10.095, 7.266, 8.692], [1.042, 7.233, 2.615], [8.088, 6.072, 2.05], [8.724, 9.226, 7.574], [3.401, 5.661, 2.115], [1.382, 8.001, 8.269], [0.953, 9.622, 10.367], [5.54, 3.955, 1.036], [7.889, 1.88, 9.792], [3.085, 5.946, 10.921], [9.831, 5.313, 6.685], [1.862, 7.623, 5.562], [10.16, 4.517, 11.014], [9.43, 11.075, 5.667], [0.62, 7.087, 11.441], [1.803, 0.546, 10.647], [11.307, 5.828, 4.338], [3.324, 0.547, 2.536], [5.375, 10.361, 1.973], [1.949, 2.577, 4.089], [9.452, 7.108, 0.034], [3.207, 0.079, 5.282], [2.43, 3.529, 6.654], [3.728, 10.304, 11.299]], "Ta": [[1.989, 6.638, 1.125], [7.677, 7.164, 0.501], [3.672, 0.46, 10.15], [5.114, 0.573, 5.175], [9.419, 11.016, 3.593]], "Te": [[5.243, 5.384, 2.261], [10.007, 5.975, 2.661], [1.736, 6.539, 7.169], [10.551, 4.258, 5.347], [0.466, 11.083, 11.487], [1.953, 1.814, 7.246], [11.038, 3.214, 0.653], [7.863, 2.473, 4.425], [3.394, 3.764, 4.776], [2.215, 4.344, 10.407], [6.034, 9.134, 3.258], [10.523, 2.119, 9.344], [2.714, 9.76, 5.732], [1.558, 0.909, 3.127], [8.341, 10.694, 0.045], [6.515, 1.521, 8.348], [5.583, 6.779, 6.135], [7.835, 10.557, 6.551], [3.024, 8.934, 10.041], [7.187, 3.161, 11.104], [5.394, 6.33, 9.595]], "Zr": [[10.82, 6.292, 10.268], [5.009, 1.931, 1.81], [9.137, 7.233, 6.892], [0.209, 8.221, 4.253], [3.347, 9.794, 2.011]]}}, "run_times": ["melt and quench on the learned potential PET-MAD-S 1.6, 6 runs (98 to 104 atoms): 3,683 to 5,602 s each on 4 vCPUs (Intel Xeon).", "r²SCAN+rVV10 relaxation in VASP, 6 runs (98 to 104 atoms): 401 to 1,350 s each on 16 vCPUs (AMD EPYC, Intel Xeon).", "r²SCAN response to a field in VASP, 4 runs (98 to 104 atoms): 2,039 to 3,734 s each on 16 vCPUs (AMD EPYC, Intel Xeon).", "r²SCAN+rVV10 force constants in VASP, 4 runs (98 to 104 atoms): 480 to 799 s each on 16 vCPUs (AMD EPYC, Intel Xeon).", "r²SCAN+rVV10 elastic constants in VASP, 6 runs (98 to 104 atoms): 810 to 1,613 s each on 16 vCPUs (AMD EPYC, Intel Xeon).", "HSE06 levels in VASP, 4 runs (98 to 104 atoms): 232 to 400 s each on 16 vCPUs (AMD EPYC, Intel Xeon).", "r²SCAN optical spectrum in VASP, 4 runs (98 to 104 atoms): 537 to 852 s each on 16 vCPUs (Intel Xeon)."]}